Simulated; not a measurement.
{"formula": "Cu2SBr2", "space_group": "C2/m", "property": "orbital make-up of the electronic states", "method": {"name": "r²SCAN, with Löwdin's projections of the states", "program": "our DFT code", "known_error": "In our tests on 61 crystals, our DFT code and VASP agreed within 0.05 eV on a centre and 1 point on a share nine times in ten, but another choice of orbitals often changes a share by 10 to 60% of itself, and typically moves a centre by 0.1 eV, or by 0.3 for an early metal's d and 0.7 for a metal's p."}, "notes": ["Our DFT code projects the states on free atoms' orbitals, made orthogonal by Löwdin's method, and our own script averages over energy, so counts and shares are approximate.", "A shell's centre is the mean energy of the middle 80% of its filled states, over all its element's atoms, and its marks are the means around their 10% and 90% points. Its count includes its share of the bonds, so a formally empty shell has one too.", "Energies are from the Fermi level, and states are counted down to −12 eV, or −17 for S 3p and Br 4p. A shell may have gaps between its marks, so its centre is a mean and needn't be a level. Weight in a distant band can pull a mark far out, and the centre too.", "Densities of states are of both spins, and are converged to about 5%, except beside narrow peaks and in dips. Those at the Fermi level are averaged over about 0.1 eV, so beside a steep edge they take in its tail.", "The rest of the states lies in shells that aren't named, such as most elements' outer s, or in no orbital, as between the atoms. Most metals' empty p shells aren't projected on, so their neighbours' counts and shares take in part of that weight.", "These states are calculated without spin–orbit coupling, which would split Br 4p.", "The remaining notes are on the crystal's structure and ground state.", "r²SCAN binds monovalent Cu in halides too weakly against divalent Cu and the metal, by 0.3 to 0.5 eV for each Cu atom in our tests against measurement. So it makes the real CuCl, CuBr and CuI unstable, and halides with less Cu too stable."], "values": {"filled_shells": {"Cu 3d": {"electrons_per_atom": 9.7, "centre_eV": -1.83, "lower_mark_eV": -3.8, "upper_mark_eV": -0.7}, "S 3p": {"electrons_per_atom": 4.4, "centre_eV": -4.31, "lower_mark_eV": null, "upper_mark_eV": -0.7}, "Br 4p": {"electrons_per_atom": 5.5, "centre_eV": -3.37, "lower_mark_eV": -4.9, "upper_mark_eV": -0.8}}, "states_at_the_fermi_level_per_eV_per_atom": 0.55, "mean_states_per_eV_per_atom_in_ranges_from_the_fermi_level": {"−1.5 to 0 eV": 1.32, "−0.3 to 0 eV": 0.64, "0 to 0.3 eV": 0.41, "0 to 1.5 eV": 0.13}, "shares_at_the_fermi_level_percent": {"Cu 3d": 41, "S 3p": 38, "Br 4p": 17, "the rest": 3}, "states_at_the_fermi_level_per_eV_per_atom_of_its_element": {"Cu 3d": 0.57, "S 3p": 1.05, "Br 4p": 0.24}}, "structure": {"cell": {"a": 14.671, "b": 3.965, "c": 10.853, "beta": 131.63}, "sites": [["Cu", "4i", 0.0281, 0, 0.2887], ["Cu", "4i", 0.253, 0, 0.2326], ["S", "4i", 0.0647, 0, 0.1244], ["Br", "4i", 0.1811, 0, 0.8168], ["Br", "4i", 0.3792, 0, 0.5382]], "relaxed_in": "r²SCAN", "starting_structure": "a calculated one from the Alexandria database"}, "ground_state": {"method": "r²SCAN", "program": "our DFT code", "energy_above_hull_meV_per_atom": 56, "magnetic_order": "none"}, "notes_on_the_results": {"notes": ["Part of S 3p lies far down, among the s bands, which pull its lower mark down to −7.5 eV, so that isn't given as a value.", "Within 1.5 eV of the Fermi level the density of states, per eV and atom and averaged over about 0.1 eV, is highest (2.13) at the lower end of that range. Within 1.5 eV of the Fermi level it is lowest (0.000) at +1.40 eV."]}, "run_times": {"this_property": ["Our DFT code, r²SCAN single point with density of states (10 atoms, 10×10×10 k-mesh, 18×18×18 k-mesh for the density of states): 3.8 min on 16 vCPUs (Intel Xeon)."]}}